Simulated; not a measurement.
{"formula": "BiSb2Te3", "space_group": "P-3m1", "property": "electric field gradients and quadrupole couplings", "method": {"name": "r²SCAN+rVV10", "program": "dft", "known_error": "These runs use's own PAW data, which differ from the ground state's."}, "notes": ["Spin–orbit coupling is left out, which can move the gradients at and beside Bi, Sb and Te. In our tests it moved some heavy elements' by next to nothing, and Bi's in Bi₂Se₃ by over half."], "caution": "Some of these results are doubtful; see the notes after them.", "values": {"sites": {"Bi": {"Vzz_1e21_V_per_m2": 5.05, "asymmetry": 0.0, "Vzz_axis": "along c", "isotope": "209Bi", "quadrupole_coupling_size_MHz": 51.5, "highest_NQR_line_MHz": 8.58}, "Sb1": {"Vzz_1e21_V_per_m2": null}, "Sb2": {"Vzz_1e21_V_per_m2": -6.42, "asymmetry": 0.0, "isotope": "121Sb", "quadrupole_coupling_size_MHz": 84.4, "highest_NQR_line_MHz": 25.3}, "Te1": {"Vzz_1e21_V_per_m2": 1.7, "asymmetry": 0.0}, "Te2": {"Vzz_1e21_V_per_m2": -6.34, "asymmetry": 0.0}, "Te3": {"Vzz_1e21_V_per_m2": 10.8, "asymmetry": 0.0}}}, "structure": {"cell": {"a": 4.339, "c": 24.488}, "sites": [["Bi", "2d", "1/3", "2/3", 0.2088], ["Sb", "2c", 0, 0, 0.3725], ["Sb", "2d", "1/3", "2/3", 0.9691], ["Te", "2c", 0, 0, 0.1371], ["Te", "2d", "1/3", "2/3", 0.4403], ["Te", "2d", "1/3", "2/3", 0.7073]], "relaxed_in": "r²SCAN+rVV10", "starting_structure": "a calculated one from the Open Quantum Materials Database"}, "ground_state": {"method": "r²SCAN+rVV10", "program": "dft", "energy_above_hull_meV_per_atom": 8, "magnetic_order": "none"}, "notes_on_the_results": {"notes": ["The gradients are for atoms at rest. Vzz is the tensor's principal value of largest size. A coupling is the size of eQVzz/h, for the isotope's tabulated quadrupole moment Q (Stone, IAEA, INDC(NDS)-0833, 2021, and for Bi arXiv:2503.19488). A site's number counts its element's sites in the structure's order.", "In 10²¹ V/m², Vzz comes out as +0.16 (asymmetry 0.00) at Sb1. That isn't given as a value, since it changes much with the k-points.", "By Löwdin's projections in the DFT code, Bi's p orbital along the axis of Vzz holds 0.88 electrons, and the two across it 0.90 each on average. These counts move charge from anions to cations, so they compare only between sites with like neighbours, and to about 0.03 electron. In our tests an imbalance of under 0.2 electron followed the gradient poorly.", "At Sb2, Te1, Te2 and Te3, a coarser mesh of k-points may change the gradient by up to a quarter, or by 0.04 × 10²¹ V/m² where it is small.", "The remaining notes are on the crystal's structure and ground state.", "The ground state's bands, in r²SCAN+rVV10, touch or overlap only slightly, and that functional can close a real gap.", "Spin–orbit coupling takes the ground state's density of states at the Fermi level from 0.02 to 0.04 per eV per atom."]}, "run_times": {"this_property": ["r²SCAN+rVV10 single point with electric field gradients (12 atoms, 576 k-points): 1.9 min on 4 vCPUs (Intel Xeon).", "r²SCAN+rVV10 single point with electric field gradients on a coarser k-mesh as a check (12 atoms, 288 k-points): 49 s on 4 vCPUs (Intel Xeon).", "r²SCAN+rVV10 single point (12 atoms, 144 k-points): 36 s on 4 vCPUs (AMD EPYC).", "Together these used 13 vCPU-minutes."]}}